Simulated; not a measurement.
{"formula": "La3Si2", "space_group": "P4/mbm", "property": "relaxed structure and ground state", "method": {"name": "MS2", "program": "VASP 6.6.1", "in_general": "The crystal is relaxed with density functional theory in VASP, a plane-wave PAW code, using MS2, a meta-GGA functional, with spin. DFT starts from a learned potential's guess (PET-MAD or PET-OMat) where that lies near the starting structure, and from the starting structure too where the guess goes far. A few collinear magnetic orders are tried wherever a moment survives, and the relaxation keeps the starting symmetry unless such an order lowers it. All this is at 0 K, for perfectly ordered crystals, without zero-point energy, spin–orbit coupling, a Hubbard U or long-range dispersion forces. VASP gives the energies, forces and stresses, and our own optimiser moves the atoms and the cell, with the stress corrected for the finite cutoff. In our tests, runs on one structure settled in states up to 0.17 eV per atom apart, and volumes were up to 8% too small.", "caveats": ["In our tests on magnetic metals, MS2's runs in VASP on one structure settled in states up to 0.17 eV per atom apart."]}, "structure": {"cell": {"a": 7.898, "c": 4.411}, "sites": [["La", "2a", 0, 0, 0], ["La", "4h", 0.1767, 0.6767, 0.5], ["Si", "4g", 0.3915, 0.8915, 0]], "relaxed_in": "MS2", "starting_structure": "a calculated one from the Materials Project", "before_relaxation": {"space_group": "P4/mbm", "cell": {"a": 7.956, "c": 4.459}, "sites": [["La", "2a", 0, 0, 0], ["La", "4h", 0.1759, 0.6759, 0.5], ["Si", "4g", 0.391, 0.891, 0]]}}, "values": {"volume_Å3_per_atom": 27.52, "density_g_per_cm3": 5.71, "formation_energy_eV_per_atom": -0.606, "band_gap_eV": 0.0, "magnetic_order": "ferromagnetic", "net_spin_moment_μB_per_formula_unit": 0.25, "largest_atomic_spin_moment_μB": 0.04}, "notes_on_the_results": {"notes": ["Relaxed La₃Si₂: space group P4/mbm, 10 atoms in the primitive cell, 27.52 Å³ per atom, 5.71 g/cm³", "Neighbours: La1 has 4 Si at 3.21 Å and 8 La at 3.65 Å. La2 has 6 Si (4 at 3.20 and 2 at 3.26 Å) and 5 La (4 at 3.65 and 1 at 3.95 Å). Si has 1 Si at 2.42 Å and 8 La (4 at 3.20, 2 at 3.21 and 2 at 3.26 Å).", "Formation energy: −0.606 eV per atom, from double hcp La (space group P6_3/mmc) and Si (space group Fd-3m).", "Magnetism: undecided, since the lowest states are too close to rank with confidence. The results here are for one of them, which is ferromagnetic, with a net moment of 0.25 μB per formula unit (μ₀M = 0.021 T). The moments within atomic spheres, whose radii are about 0.4 of each atom's shortest bond and so grow with it, are La1 0.04 μB. DFT often gives a metal weak moments that the real one lacks, so these may not be real.", "This is the lowest state found from eight collinear starts. On the structure relaxed from parallel spins, rougher runs with fewer k-points give the states these energies in meV per La: parallel, −0.8; no moments, 0. With the full k-points, and relaxed only where that promised a gain, the best other state lies 0.3 meV per La higher.", "Band gap (MS2): none, so it is a metal. The density of states at the Fermi level, averaged over about 0.1 eV, is 1.11 per eV per atom. Its spin polarisation is 6%, in favour of the majority spin."]}, "run_times": {"this_calculation": ["VASP, MS2 single point, 10 runs: from 2.8 min (10 atoms, 80 k-points, light settings) to 22 min (20 atoms, 54 k-points, spin-polarised, light settings) on 4 vCPUs, summing to 88 min.", "VASP, MS2 single point, 2 runs (spin-polarised): 2.9 min (10 atoms, 160 k-points) and 7.7 min (20 atoms, 54 k-points, light settings) on 16 vCPUs.", "The learned potential PET-OMat, finite-difference Hessian to precondition DFT's relaxation (10 atoms): 9 s on 4 vCPUs (AMD EPYC).", "VASP, MS2 relaxation (10 atoms, 72 k-points, 4 steps): 6.6 min on 4 vCPUs (Intel Xeon).", "VASP, MS2 single point with band energies (10 atoms, 160 k-points, bands at 54 k-points, spin-polarised): 6.0 min on 16 vCPUs (Intel Xeon).", "Together these used 11 vCPU-hours."]}}